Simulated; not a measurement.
{"formula": "Yb2Pd2Cd", "space_group": "P4/mbm", "property": "optical response and colour of a metal", "method": {"name": "r²SCAN", "program": "dft", "known_error": "In our tests on 21 metals, its reflectance near 633 nm missed the measured one by 4 percentage points in the median, but by 19 to 28 in copper, TiN and AuAl₂, and in an earlier test by 38 in VN."}, "notes": ["The spectrum is that of independent particles, without local fields or spin–orbit coupling. The free electrons' damping isn't calculated, but taken as 0.1 eV. The transitions between bands are smeared by 0.1 eV, and their lifetimes, which would smooth peaks and dips, are left out.", "A reflectance is a flat surface's at normal incidence, and the colour is that of its mirror reflection in daylight. They and ε are means over polarisations. The film is free-standing and has that mean ε, and the sunlight is AM1.5G. The sphere is far smaller than the wavelength, and a value for a range is a mean over photon energy. The dip is the lowest clear local minimum from 390 to 750 nm, and its place is only rough.", "Correlation, which makes the electrons of a narrow f band heavier, is left out, so the real plasma energies are probably lower. r²SCAN misplaces the f levels of Yb, so the transitions from or to them are unreliable.", "The lowest plasmon is taken as the first energy at which ε₁ rises through zero with an ε₂ under 2, or under 5 if that zero is sharp. The strongest peak of energy loss can lie far higher. Over 8 eV ε₁ often grazes zero, so the plasmon can be many eV wide, and another zero could have counted. Its energy hasn't been tested against measurement.", "The remaining notes are on the crystal's structure and ground state.", "r²SCAN binds trivalent Yb too weakly, by about 0.6 eV for each Yb atom beyond its usual error, and divalent YbCl₂ by 0.4, in our tests against measurement. It also puts Yb's filled 4f levels too high, which narrows the gap of a compound of divalent Yb or closes it."], "caution": "The crystal's structure or ground state is in some doubt; see the notes after the results.", "values": {"unscreened_plasma_energy_of_free_electrons_eV": 3.45, "polarisation_of_plasmon_and_onset": "none, as they are those of the mean ε", "lowest_plasmon_eV": 11.25, "interband_onset_eV": null, "reflectance_percent": {"450 nm": 50, "550 nm": 66, "633 nm": 62, "650 nm": 62}, "permittivity_at_633_nm": {"ε1": -7.4, "ε2": 16}, "dip_in_reflectance": {"wavelength_nm": 390, "reflectance_percent": 42}, "interband_ε2": {"0.5 eV": 120, "0.75 eV": 63, "1 eV": 39, "1.25 eV": 27, "1.5 eV": 20, "2 eV": 16, "3 eV": 6.9, "5 eV": 4.3}, "plasmonic_quality_−ε1/ε2_at_633_nm": 0.46, "colour_CIELAB": {"L*": 84, "a*": -5, "b*": 12, "C*": 13}, "sunlight_absorbed_by_an_opaque_piece_percent": 34, "daylight_through_a_10_nm_film_percent": 33, "width_of_hyperbolic_range_eV": 0.0, "absorption_of_a_small_sphere_in_water_um2_per_um3": {"400 to 700 nm": 27, "700 to 1350 nm": 5.2}, "mean_interband_ε2_from_800_to_2500_nm": 52}, "structure": {"cell": {"a": 7.536, "c": 3.828}, "sites": [["Yb", "4g", 0.1684, 0.6684, 0], ["Pd", "4h", 0.3681, 0.8681, 0.5], ["Cd", "2b", 0, 0, 0.5]], "relaxed_in": "r²SCAN", "starting_structure": "a calculated one from the Materials Project"}, "ground_state": {"method": "r²SCAN", "program": "dft", "energy_above_hull_meV_per_atom": 5, "magnetic_order": "none", "kind_of_order_is_decided_in_this_method": false}, "notes_on_the_results": {"notes": ["The free electrons' plasma energy is 3.45 eV (3.4 across c and 3.5 along c). The mean ε₁ first rises through zero at 0.40 eV, but with an ε₂ of 113 that is too damped to count as a plasmon. The lowest zero that is sharp, or has little loss, is the plasmon at 11.25 eV.", "Up to 8 eV, the mean ε₂ of the transitions between bands has a local peak of 126 at 0.5 eV. It is already over 1 at 0.3 eV, the lowest energy that is looked at, so no onset is given. A clear window, in which it stays under 1 just above the plasmon, is looked for only where the plasmon lies under 5 eV.", "At 633 nm, depending on the polarisation, it reflects 65% across c and 55% along c, a contrast of 10 points.", "The absorption of a small sphere of it in water has no strong, clear peak between 0.5 and 5 eV, but rises to 95 μm² per μm³ by 5 eV. The sphere's plasmon needs ε₁ near −3.5 and a small ε₂.", "From 7.22 eV to 7.81 eV, ε₁ is negative for one polarisation and positive for another, and that is the widest of several such stretches. But to count as hyperbolic it has to be larger in size than ε₂ in both, and no such range is 0.05 eV wide. Within that stretch it comes nearest at 7.68 eV, where ε is −0.26 + 2.6i across c and 0.21 + 3.0i along c.", "The remaining notes are on the crystal's structure and ground state.", "The magnetic order is undecided, since the lowest states are too close to rank with confidence.", "Spin–orbit coupling takes the ground state's density of states at the Fermi level from 0.99 to 3.66 per eV per atom. So large a change may come from a sharp peak, and is then unreliable."]}, "run_times": {"this_property": ["r²SCAN single point with independent-particle optics (10 atoms, 256 k-points, 102 empty bands): 42 min on 4 vCPUs (AMD EPYC)."]}}